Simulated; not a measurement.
{"film": "amorphous In–Ga–Zn oxide (In:Ga:Zn = 5:1:3)", "defect": "an oxygen vacancy", "method": "Plane-wave PAW DFT in VASP 6.6.1, with the potentials In_d, Ga_d_GW, Zn, O and H, at 450 eV, in a periodic amorphous cell of about 72 metal atoms, made self-consistent at the one k-point (¼, ¼, ¼). Each run begins with a rough one in PBEsol, which in a charged cell gives a BRMIX warning, as it starts from neutral atoms. Every run is a single point at a structure that r²SCAN relaxed in our DFT code, in a cell that a learned potential had quenched. A defect's structure is a minimum from a search about one site. It needn't be the lowest there, nor its charge the stable one. The cell has one defect for about 100 O, and a uniform background cancels any charge. Its O are matched to the perfect film's by the least movement, which also names any vacant site, and a distance from the defect is from the nearest of that site and its H. r²SCAN and LAK are meta-GGAs, and HSE06 is a screened hybrid. A quadrupole coupling, as NMR sees it, is C_Q = eQV_zz/h, where V_zz is the largest principal value in size of the electric field gradient at the nucleus, with the atoms at rest and no spin. η is that tensor's asymmetry, from 0 to 1, and near 1 the sign of C_Q means little. Q is 2.85783 for ²H, −25.58 for ¹⁷O, 772 for ¹¹⁵In, 107 for ⁷¹Ga and 122 for ⁶⁷Zn, in mb (Pyykkö, Mol. Phys. 116, 1328, 2018), the last good to 8%. The cores are frozen, so their polarisation is left out. The atoms described are any H, any hydroxyl's O, the nearest metal to any H on metal and, where electrons are trapped, the nearby metal or pair of metals whose spheres gain most s electrons in r²SCAN. Beside an H, those must also match the metals that hold the electrons in our DFT code. If that leaves no O or no metal, the most changed one is added, which is that within 4 Å whose 1s level the defect moves most, up or down. In, Ga and Zn count as bonded to O within 2.65, 2.35 and 2.5 Å, and to H within 2.45, 2.2 and 2.25, and H to O within 1.3.", "film's_making": "The film is modelled by 6 cubic, periodic and stoichiometric cells of 168 atoms, with no surface and no hydrogen of their own. A learned potential cooled each from a melt, at 10 K/ps from 1,900 to 700 K, at no pressure. 2 more of this film's cells were dropped for beginning to crystallise. r²SCAN relaxed the cells to zero pressure, though a cube keeps a shear stress of about 1 GPa, and aged them: it put a vacancy (neutral, and +2) or a proton at each O, or a hydride beside each metal atom, relaxed, undid that and relaxed again, and kept any form that was over 0.04 eV lower with no O–O or metal–metal bond. A wider search can still find lower ones. A sputtered or ALD film isn't made so, and its structure may differ.", "known_errors": "Against PySCF's r²SCAN with all electrons in 11 small molecules, the gradients at In, Ga and Zn were on average 10 to 12% too small with the usual potentials, and 2 to 4% with semicore ones, which free the next s and p shells. With either they were about 4% too small at O, and 3% too large at H. In four cells of amorphous InGaZnO₄, semicore potentials raised In's by 10%, Ga's by 9% and Zn's by 4%. No value here is corrected for that. In five defects' cells with the usual potentials, a cutoff of 600 eV or four k-points moved an element's in r²SCAN by under 1% on average. No larger cell was tried, and no second code has repeated a film.", "lab_check": "Against seven measured couplings of Zn, Ga and O in crystalline oxides and hydroxides, r²SCAN's median miss was 20%, which misses our bar of 15%, LAK's 20% and HSE06's 18%. r²SCAN's were 20 to 26% too small at three Ga, 43% at the one Zn, and up to 17% too large at three O. With semicore potentials, which we tried afterwards, its median miss was 18%. We found none at In or H, or in a film.", "series": "Quadrupole couplings: oxygen vacancies in amorphous In–Ga–Zn oxide (In:Ga:Zn = 5:1:3)", "cell": {"name": "cell 3, site 125", "atoms_with_no_defect": "In40 Ga8 Zn24 O96", "side_Å": 12.96, "film's_density_g/cm³": 6.31}, "charge": "+2", "metals_about_the_vacant_site_in_the_perfect_film": "In4", "atoms_within_4_Å_of_the_defect_or_described_below,_by_their_numbers_in_this_cell,_xyz_in_Å": "the vacant site: 0.00 0.00 0.00; O 88: 1.92 0.11 -0.20; In 24: 0.91 -1.37 -1.29; O 119: -1.16 -1.33 -1.56; In 34: 1.14 2.06 -0.11; O 159: -0.90 2.18 -0.72; In 0: -1.99 0.57 -1.39; In 22: -0.69 0.31 2.47; O 166: 0.76 1.67 1.97; O 118: 0.58 -1.42 2.22; O 127: 0.54 -3.39 -0.71; O 137: -3.50 -0.07 -0.20; O 94: -2.24 1.64 2.15; O 91: 1.63 2.19 -2.23; O 147: 0.90 -0.71 -3.35; Zn 50: 2.66 -1.57 2.04; O 140: -1.89 -3.10 0.87; In 6: 0.18 -3.46 1.41; O 120: -1.78 0.69 -3.46; O 121: 2.91 -2.13 -1.66", "nuclei": [{"nucleus": "¹⁷O of atom 88", "is": "the most changed O within 4 Å", "neighbours_(and_how_many_O_each_metal_has)": "In at 2.09 Å (5 O), In at 2.11 Å (5 O), In at 2.15 Å (5 O)", "from_the_defect_Å": 1.93, "in_the_perfect_film": "In at 2.05 Å (5 O), In at 2.10 Å (6 O), In at 2.12 Å (6 O)", "moved_from_there_Å": 1.58, "in_the_perfect_film_in_r²SCAN": {"C_Q_MHz": 4.56, "η": 0.36}, "C_Q_MHz": {"r²SCAN": 4.88, "LAK": 4.59, "HSE06": 5.12}, "η": {"r²SCAN": 0.44, "LAK": 0.5, "HSE06": 0.4}}, {"nucleus": "¹¹⁵In of atom 34", "is": "the most changed metal within 4 Å", "neighbours": "O at 2.11, 2.14, 2.15, 2.17 and 2.18 Å; nearest metal Ga at 3.17 Å", "from_the_defect_Å": 2.36, "in_the_perfect_film": "O at 2.10, 2.15, 2.18, 2.24, 2.27 and 2.30 Å; nearest metal In at 3.29 Å", "moved_from_there_Å": 0.11, "in_the_perfect_film_in_r²SCAN": {"C_Q_MHz": 208, "η": 0.52}, "C_Q_MHz": {"r²SCAN": -124, "LAK": -123, "HSE06": -132}, "η": {"r²SCAN": 0.59, "LAK": 0.59, "HSE06": 0.58}}], "other_atoms_within_4_Å": {"columns": "the atom (and its neighbours), its distance from the defect in Å, C_Q in MHz in the perfect film in r²SCAN, the same here in r²SCAN, LAK and HSE06, and η here in r²SCAN", "rows": ["In 24 (5 O) 2.09 173 196 193 204 0.84", "O 119 (In4) 2.36 1.73 2.48 2.36 2.54 0.55", "O 159 (In2Ga) 2.47 5.48 6.59 6.15 6.84 0.38", "In 0 (4 O, was 5 O) 2.49 -163 308 305 325 0.45", "In 22 (4 O, was 5 O) 2.58 178 328 320 347 0.38", "O 166 (In3) 2.69 4.75 5.04 4.56 5.38 0.35", "O 118 (In2Zn2) 2.70 -2.26 -3.23 -3.06 -3.40 0.35", "O 127 (In4) 3.50 0.84 -0.70 -0.63 -0.74 0.60", "O 137 (In3) 3.50 6.11 5.99 5.53 6.29 0.58", "O 94 (InGaZn) 3.51 5.29 5.41 4.99 5.66 0.62", "O 91 (In2GaZn) 3.53 2.03 2.38 2.23 2.43 0.82", "O 147 (In3Zn, was In2Zn) 3.54 3.32 2.61 2.45 2.76 0.69", "Zn 50 (4 O) 3.70 24.7 20.2 20.7 20.7 0.58", "O 140 (In3Zn) 3.73 2.50 2.96 2.64 3.23 0.64", "In 6 (6 O) 3.74 -59 -72 -72 -77 0.46", "O 120 (In4) 3.95 2.30 2.12 2.02 2.21 0.94", "O 121 (In4) 3.97 0.52 -1.28 1.26 -1.32 0.95"]}, "run_times": ["r²SCAN ground state, with core levels and field gradients, in VASP, 2 runs (167 to 168 atoms): 543 to 702 s each on 16 vCPUs (AMD EPYC, Intel Xeon).", "LAK ground state, with core levels and field gradients, in VASP (167 atoms): 1,086 s on 16 vCPUs (AMD EPYC).", "HSE06 ground state, with core levels and field gradients, in VASP (167 atoms): 3,382 s on 16 vCPUs (AMD EPYC)."]}